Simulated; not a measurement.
{"material": "TiN(001) on Y₂Si₂O₇(110) (thortveitite structure)", "family": "metal films on oxides and halides", "design": {"metal": "TiN(001)", "substrate": "Y2Si2O7(110)"}, "interface": "TiN(001) on Y₂Si₂O₇(110) (thortveitite structure)", "metal_structure": "rock salt", "model": "A clean film on a clean face, at 0 K. It is strained to a common cell with at least six of its atoms to a layer, and never to a smaller one or a multiple of that, even where the two lattices match, so it usually meets the face at many different sites. The work of adhesion is the work to part them, or twice the metal's surface energy if that is less. The contact angle follows from it by the Young–Dupré equation.", "method": "r²SCAN+rVV10 with PAW at 450 eV, in the DFT code. The learned potential PET-MAD searched for the face's reconstruction and the film's placing, and DFT relaxed the lowest that it found, with the ceramic's lower half held and the film's outer layers rigid. There is no dipole correction. Each material's crystal and surface energy, and an insulator's band edges, were calculated once beforehand, and aren't among this design's timed runs.", "check_against_measurements": {"summary": "The work of adhesion was compared with published wetting, mostly read at second hand (Harding 1970, Ogino 1973, Li 1992, Gladkikh 2015, and others). Nearly all is of liquid drops, whose works were divided by 0.78, the median ratio of the liquids' measured tensions to the calculated surface energies. On 46 pairs, changes were 0.73 J/m² off, against 0.84 for predicting none, but changes of substrate alone were no better than predicting none, and Fe, Co and Ni on silica came out about 1 J/m² too low. So the least change is supported only for a change of metal. A single contact angle, fitted to all pairs, does better, at 0.60. Pairs that reacted in the laboratory were left out, though some are allowed here, such as Ti on MgO. The angle was not scored, and the height and the barrier are unchecked. Three pairs that were found later, on Y₂O₃ and BaTiO₃, were missed by 0.4 to 0.6 J/m², and leave those figures nearly as they are. Only 16 of the listed crystals were compared, so the rest are unchecked, as are films of Sb, Bi and compounds.", "properties": {"work of adhesion": {"bar": "missed, with an error in a change of 0.73 J/m² where at most 0.45 was allowed, and 73% of signs right where 80% were needed", "least_change_taken_as_resolved": "0.8 J/m²"}}, "failed": {"a work of adhesion's change between two substrates": "an error in a change of 0.68 J/m², against a bar of 0.45 and 0.60 for predicting no change"}}, "known_limit": "The work to part is the strained film's, while the metal's surface energy is the unstrained one. The contact angle, the cap on the work of adhesion and any interface energy therefore mix the two, and may be biased where the strain changes the film's area by over 5%, as it does in this cell. The size of that bias wasn't calculated.", "warnings": ["The film is perfectly ordered, and none of its elements is let gather at a face. Its contact angle is only formal."], "work_of_adhesion_J_per_m2": 1.15, "work_to_part_J_per_m2": 1.15, "work_to_part_before_sides_relax_J_per_m2": 1.77, "work_to_part_by_PET_MAD_J_per_m2": 0.83, "given_back_as_sides_relax_J_per_m2": {"film": 0.29, "ceramic": 0.33}, "contact_angle_degrees": 111, "metal_surface_energy_J_per_m2": 1.78, "ceramic_surface_energy_mean_of_both_faces_J_per_m2": 1.31, "first_layer_above_highest_ceramic_atom_angstrom": 2.11, "first_layer_to_nearest_ceramic_atom": {"N–O": {"least_angstrom": 2.74, "mean_angstrom": 2.86, "film_atoms": 11, "film_atoms_near_the_least": 11, "near_means_within_angstrom": 0.35}, "N–Y": {"least_angstrom": 2.41, "mean_angstrom": 3.31, "film_atoms": 11, "film_atoms_near_the_least": 4, "near_means_within_angstrom": 0.35}, "N–Si": {"least_angstrom": 3.11, "mean_angstrom": 3.78, "film_atoms": 11, "film_atoms_near_the_least": 4, "near_means_within_angstrom": 0.35}, "Ti–O": {"least_angstrom": 2.07, "mean_angstrom": 2.68, "film_atoms": 11, "film_atoms_near_the_least": 6, "near_means_within_angstrom": 0.35}, "Ti–Y": {"least_angstrom": 3.1, "mean_angstrom": 3.34, "film_atoms": 11, "film_atoms_near_the_least": 8, "near_means_within_angstrom": 0.35}, "Ti–Si": {"least_angstrom": 3.3, "mean_angstrom": 3.7, "film_atoms": 11, "film_atoms_near_the_least": 7, "near_means_within_angstrom": 0.35}}, "in_the_top_angstrom_of_a_cell_of_the_bare_face": "2 O, 1 Y and 1 Si", "area_angstrom2": 105.7, "film_principal_strains": [0.0436, 0.0321], "angle_as_laid_between_film_shortest_in_plane_bond_and_face_shortest_repeat_degrees": 35.7, "k_mesh": [4, 2, 1], "electron_barrier_with_HSE06_edges_eV": 1.82, "ceramic_HSE06_gap_on_its_mesh_eV": 6.62, "barrier_range_over_the_middle_atoms_eV": 1.31, "barrier_definition": "The bulk's HSE06 conduction edge, lined up on the electrostatic potential at the slab's middle atoms, less the slab's r²SCAN+rVV10 Fermi level. The range is the span of those atoms' line-ups. That span is between single sites of a thin, relaxed slab, and isn't the mean's error. In 173 test designs the innermost atoms alone moved the mean by at most about 0.25 eV.", "bulk_HSE06_and_r2SCAN_edges_seconds_on_16_CPUs": 20, "crystals": ["Y₂Si₂O₇ is indexed in C2/m, with a = 6.875 Å, b = 8.963 Å, c = 4.717 Å, β = 101.7°, as DFT relaxed it. It started from the Crystallography Open Database's entry 2013549, which PET-MAD relaxed first."], "structure_relaxed_by_PET_MAD": {"cell_angstrom": [[4.018, 5.605, 0.0], [-10.833, 11.209, 0.0], [0.0, 0.0, 29.031]], "elements": ["O", "O", "O", "O", "O", "O", "O", "O", "Y", "Y", "Y", "Y", "Si", "Si", "Si", "Si", "O", "O", "O", "O", "O", "O", "O", "O", "O", "O", "O", "O", "Si", "Si", "Si", "Si", "Y", "Y", "Y", "Y", "O", "O", "O", "O", "O", "O", "O", "O", "O", "O", "O", "O", "O", "O", "O", "O", "Y", "Y", "Y", "Y", "Si", "Si", "Si", "Si", "O", "O", "O", "O", "O", "O", "O", "O", "O", "O", "O", "O", "Si", "Si", "Si", "Si", "Y", "Y", "Y", "Y", "O", "O", "O", "O", "O", "O", "O", "O", "Ti", "Ti", "Ti", "Ti", "Ti", "Ti", "Ti", "Ti", "Ti", "Ti", "Ti", "N", "N", "N", "N", "N", "N", "N", "N", "N", "N", "N", "Ti", "Ti", "Ti", "Ti", "Ti", "Ti", "Ti", "Ti", "Ti", "Ti", "Ti", "N", "N", "N", "N", "N", "N", "N", "N", "N", "N", "N", "Ti", "Ti", "Ti", "Ti", "Ti", "Ti", "Ti", "Ti", "Ti", "Ti", "Ti", "N", "N", "N", "N", "N", "N", "N", "N", "N", "N", "N", "Ti", "Ti", "Ti", "Ti", "Ti", "Ti", "Ti", "Ti", "Ti", "Ti", "Ti", "N", "N", "N", "N", "N", "N", "N", "N", "N", "N", "N"], "positions_angstrom": [[-3.622, 8.632, 5.726], [-8.339, 8.632, 5.726], [1.794, 3.027, 5.726], [-2.923, 3.027, 5.726], [-0.432, 6.335, 5.5], [-5.149, 6.335, 5.5], [-5.848, 11.94, 5.5], [0.268, 0.73, 5.5], [-2.65, 10.529, 6.073], [-7.367, 10.529, 6.073], [2.766, 4.925, 6.073], [-1.95, 4.925, 6.073], [-4.3, 7.352, 6.428], [-4.999, 12.956, 6.428], [1.117, 1.747, 6.428], [0.417, 7.352, 6.428], [-3.179, 6.352, 7.148], [-3.878, 11.957, 7.148], [-8.595, 11.957, 7.148], [1.538, 6.352, 7.148], [-5.218, 7.905, 7.691], [-5.917, 13.51, 7.691], [0.198, 2.3, 7.691], [-0.501, 7.905, 7.691], [-1.996, 10.116, 8.093], [-6.712, 10.116, 8.093], [-7.412, 15.721, 8.093], [-1.296, 4.511, 8.093], [-1.126, 8.92, 8.805], [-5.843, 8.92, 8.805], [-6.542, 14.525, 8.805], [-0.427, 3.315, 8.805], [-2.785, 5.908, 9.303], [-3.484, 11.512, 9.303], [-8.201, 11.512, 9.303], [1.932, 5.908, 9.303], [-4.671, 9.622, 9.692], [-5.37, 15.227, 9.692], [0.745, 4.018, 9.692], [0.046, 9.622, 9.692], [-2.075, 7.97, 9.723], [-6.792, 7.97, 9.723], [-7.492, 13.575, 9.723], [-1.376, 2.366, 9.723], [-4.154, 6.673, 10.938], [-5.004, 12.228, 10.716], [-9.575, 12.197, 11.091], [0.442, 6.632, 10.783], [-2.286, 10.691, 11.293], [-7.081, 10.539, 11.006], [3.045, 5.068, 11.157], [-1.695, 5.04, 11.073], [-3.439, 8.723, 11.458], [-8.288, 8.663, 11.271], [1.94, 3.119, 11.399], [-2.856, 3.086, 11.305], [-4.989, 5.756, 11.994], [-5.898, 11.346, 11.741], [-10.513, 11.21, 12.005], [-0.509, 5.838, 11.828], [-4.941, 10.315, 12.59], [-9.743, 9.909, 12.625], [0.307, 4.693, 12.684], [-4.04, 4.646, 12.728], [-1.185, 7.113, 12.697], [-5.378, 6.922, 13.128], [-6.623, 12.507, 12.654], [-0.217, 0.966, 13.243], [-3.003, 8.452, 13.944], [-7.812, 7.916, 13.264], [-8.559, 13.915, 13.701], [-2.53, 2.24, 13.294], [-1.655, 7.513, 14.252], [-6.506, 7.502, 14.133], [-7.47, 12.713, 14.05], [-1.462, 1.407, 14.186], [-4.321, 10.161, 14.66], [-8.798, 9.322, 14.619], [0.788, 4.008, 14.69], [-2.954, 4.108, 14.633], [-6.215, 8.925, 14.918], [-6.331, 13.24, 15.109], [-1.073, 2.711, 15.153], [-0.666, 8.474, 15.139], [-1.698, 6.008, 14.951], [-2.993, 11.936, 15.131], [-8.152, 11.342, 14.488], [2.049, 5.739, 15.06], [-1.034, 5.784, 17.258], [-1.389, 2.678, 17.288], [2.135, 5.369, 17.287], [-3.486, 9.111, 17.5], [-4.027, 6.192, 17.425], [-0.537, 8.699, 17.278], [-6.369, 13.161, 17.164], [-6.438, 9.502, 17.223], [-2.98, 12.02, 17.213], [-9.24, 13.427, 17.461], [-5.659, 16.134, 17.453], [0.376, 4.02, 17.118], [-0.106, 0.969, 17.273], [-7.472, 14.779, 17.242], [-2.293, 7.449, 17.298], [-2.775, 4.423, 17.11], [0.8, 7.028, 17.264], [-4.751, 10.768, 17.049], [-5.274, 7.85, 17.268], [-1.774, 10.441, 17.271], [-7.992, 11.802, 17.3], [-4.443, 14.337, 17.068], [0.8, 7.006, 19.33], [0.308, 4.037, 19.304], [-0.209, 0.95, 19.378], [-1.787, 10.535, 19.378], [-2.199, 7.429, 19.389], [-2.716, 4.403, 19.307], [-4.369, 14.12, 19.253], [-4.865, 11.06, 19.275], [-5.408, 7.945, 19.363], [-7.43, 14.709, 19.362], [-7.809, 11.613, 19.334], [-0.966, 5.719, 19.302], [-1.436, 2.694, 19.326], [2.096, 5.258, 19.323], [-3.558, 9.234, 19.389], [-4.025, 6.19, 19.361], [-0.484, 8.759, 19.33], [-6.125, 12.893, 19.244], [-6.607, 9.772, 19.254], [-3.11, 12.293, 19.273], [-9.214, 13.422, 19.374], [-5.642, 15.969, 19.356], [-0.961, 5.726, 21.418], [-1.438, 2.669, 21.418], [2.104, 5.217, 21.418], [-3.55, 9.293, 21.418], [-4.027, 6.236, 21.418], [-0.485, 8.783, 21.418], [-6.14, 12.859, 21.418], [-6.616, 9.802, 21.418], [-3.074, 12.35, 21.418], [-9.205, 13.369, 21.418], [-5.663, 15.916, 21.418], [0.333, 3.943, 21.419], [-0.143, 0.886, 21.419], [-7.434, 14.643, 21.419], [-2.256, 7.51, 21.419], [-2.732, 4.452, 21.419], [0.809, 7.0, 21.419], [-4.845, 11.076, 21.419], [-5.321, 8.019, 21.419], [-1.78, 10.567, 21.419], [-7.91, 11.586, 21.419], [-4.369, 14.133, 21.419], [0.809, 7.0, 23.531], [0.333, 3.943, 23.531], [-0.143, 0.886, 23.531], [-1.78, 10.567, 23.531], [-2.256, 7.51, 23.531], [-2.732, 4.452, 23.531], [-4.369, 14.133, 23.531], [-4.845, 11.076, 23.531], [-5.321, 8.019, 23.531], [-7.434, 14.643, 23.531], [-7.91, 11.586, 23.531], [-0.961, 5.726, 23.531], [-1.438, 2.669, 23.531], [2.104, 5.217, 23.531], [-3.55, 9.293, 23.531], [-4.027, 6.236, 23.531], [-0.485, 8.783, 23.531], [-6.14, 12.859, 23.531], [-6.616, 9.802, 23.531], [-3.074, 12.35, 23.531], [-9.205, 13.369, 23.531], [-5.663, 15.916, 23.531]]}, "structure_relaxed_by_DFT": {"cell_angstrom": [[4.018, 5.605, 0.0], [-10.833, 11.209, 0.0], [0.0, 0.0, 29.031]], "elements": ["O", "O", "O", "O", "O", "O", "O", "O", "Y", "Y", "Y", "Y", "Si", "Si", "Si", "Si", "O", "O", "O", "O", "O", "O", "O", "O", "O", "O", "O", "O", "Si", "Si", "Si", "Si", "Y", "Y", "Y", "Y", "O", "O", "O", "O", "O", "O", "O", "O", "O", "O", "O", "O", "O", "O", "O", "O", "Y", "Y", "Y", "Y", "Si", "Si", "Si", "Si", "O", "O", "O", "O", "O", "O", "O", "O", "O", "O", "O", "O", "Si", "Si", "Si", "Si", "Y", "Y", "Y", "Y", "O", "O", "O", "O", "O", "O", "O", "O", "Ti", "Ti", "Ti", "Ti", "Ti", "Ti", "Ti", "Ti", "Ti", "Ti", "Ti", "N", "N", "N", "N", "N", "N", "N", "N", "N", "N", "N", "Ti", "Ti", "Ti", "Ti", "Ti", "Ti", "Ti", "Ti", "Ti", "Ti", "Ti", "N", "N", "N", "N", "N", "N", "N", "N", "N", "N", "N", "Ti", "Ti", "Ti", "Ti", "Ti", "Ti", "Ti", "Ti", "Ti", "Ti", "Ti", "N", "N", "N", "N", "N", "N", "N", "N", "N", "N", "N", "Ti", "Ti", "Ti", "Ti", "Ti", "Ti", "Ti", "Ti", "Ti", "Ti", "Ti", "N", "N", "N", "N", "N", "N", "N", "N", "N", "N", "N"], "positions_angstrom": [[-3.622, 8.632, 5.726], [-8.339, 8.632, 5.726], [1.794, 3.027, 5.726], [-2.923, 3.027, 5.726], [-0.432, 6.335, 5.5], [-5.149, 6.335, 5.5], [-5.848, 11.94, 5.5], [0.268, 0.73, 5.5], [-2.65, 10.529, 6.073], [-7.367, 10.529, 6.073], [2.766, 4.925, 6.073], [-1.95, 4.925, 6.073], [-4.3, 7.352, 6.428], [-4.999, 12.956, 6.428], [1.117, 1.747, 6.428], [0.417, 7.352, 6.428], [-3.179, 6.352, 7.148], [-3.878, 11.957, 7.148], [-8.595, 11.957, 7.148], [1.538, 6.352, 7.148], [-5.218, 7.905, 7.691], [-5.917, 13.51, 7.691], [0.198, 2.3, 7.691], [-0.501, 7.905, 7.691], [-1.996, 10.116, 8.093], [-6.712, 10.116, 8.093], [-7.412, 15.721, 8.093], [-1.296, 4.511, 8.093], [-1.126, 8.92, 8.805], [-5.843, 8.92, 8.805], [-6.542, 14.525, 8.805], [-0.427, 3.315, 8.805], [-2.785, 5.908, 9.303], [-3.484, 11.512, 9.303], [-8.201, 11.512, 9.303], [1.932, 5.908, 9.303], [-4.671, 9.622, 9.692], [-5.37, 15.227, 9.692], [0.745, 4.018, 9.692], [0.046, 9.622, 9.692], [-2.075, 7.97, 9.723], [-6.792, 7.97, 9.723], [-7.492, 13.575, 9.723], [-1.376, 2.366, 9.723], [-4.165, 6.677, 10.888], [-5.018, 12.235, 10.674], [-9.579, 12.199, 11.035], [0.433, 6.638, 10.746], [-2.298, 10.705, 11.257], [-7.085, 10.532, 10.972], [3.042, 5.073, 11.123], [-1.7, 5.041, 11.047], [-3.45, 8.723, 11.495], [-8.298, 8.664, 11.288], [1.952, 3.118, 11.424], [-2.864, 3.091, 11.317], [-4.999, 5.771, 11.96], [-5.909, 11.354, 11.711], [-10.512, 11.22, 11.97], [-0.517, 5.848, 11.805], [-4.954, 10.334, 12.56], [-9.753, 9.917, 12.588], [0.302, 4.709, 12.658], [-4.061, 4.655, 12.693], [-1.203, 7.144, 12.639], [-5.377, 6.98, 13.058], [-6.656, 12.534, 12.586], [-0.207, 1.012, 13.18], [-3.012, 8.476, 13.901], [-7.845, 7.894, 13.261], [-8.56, 13.918, 13.691], [-2.565, 2.211, 13.27], [-1.675, 7.528, 14.206], [-6.508, 7.507, 14.1], [-7.471, 12.709, 14.016], [-1.458, 1.408, 14.143], [-4.352, 10.206, 14.665], [-8.812, 9.322, 14.636], [0.783, 4.024, 14.688], [-2.959, 4.109, 14.636], [-6.226, 8.924, 14.886], [-6.314, 13.207, 15.056], [-1.074, 2.711, 15.1], [-0.671, 8.47, 15.083], [-1.735, 6.022, 14.88], [-2.935, 11.91, 15.08], [-8.152, 11.336, 14.436], [2.09, 5.73, 15.004], [-1.026, 5.778, 17.206], [-1.384, 2.656, 17.236], [2.182, 5.345, 17.242], [-3.469, 9.083, 17.418], [-4.022, 6.2, 17.358], [-0.552, 8.71, 17.22], [-6.38, 13.13, 17.122], [-6.425, 9.472, 17.177], [-2.976, 12.002, 17.172], [-9.258, 13.406, 17.386], [-5.66, 16.144, 17.396], [0.382, 4.027, 17.069], [-0.1, 0.964, 17.218], [-7.461, 14.757, 17.177], [-2.281, 7.434, 17.253], [-2.768, 4.399, 17.056], [0.805, 7.019, 17.237], [-4.754, 10.783, 17.003], [-5.265, 7.842, 17.213], [-1.766, 10.433, 17.221], [-7.995, 11.788, 17.252], [-4.433, 14.323, 17.027], [0.81, 7.008, 19.28], [0.321, 4.049, 19.241], [-0.221, 0.956, 19.325], [-1.774, 10.516, 19.329], [-2.166, 7.422, 19.334], [-2.727, 4.36, 19.246], [-4.378, 14.099, 19.192], [-4.85, 11.064, 19.2], [-5.4, 7.962, 19.307], [-7.426, 14.68, 19.306], [-7.778, 11.579, 19.279], [-0.966, 5.706, 19.237], [-1.426, 2.688, 19.262], [2.102, 5.25, 19.261], [-3.549, 9.223, 19.304], [-4.02, 6.18, 19.282], [-0.479, 8.748, 19.264], [-6.125, 12.879, 19.188], [-6.606, 9.765, 19.206], [-3.087, 12.287, 19.221], [-9.213, 13.421, 19.294], [-5.642, 15.954, 19.285], [-0.957, 5.715, 21.349], [-1.433, 2.658, 21.349], [2.108, 5.206, 21.349], [-3.546, 9.282, 21.349], [-4.022, 6.225, 21.349], [-0.481, 8.772, 21.349], [-6.136, 12.849, 21.349], [-6.612, 9.792, 21.349], [-3.07, 12.339, 21.349], [-9.201, 13.358, 21.349], [-5.659, 15.906, 21.349], [0.337, 3.932, 21.349], [-0.139, 0.875, 21.349], [-7.43, 14.632, 21.349], [-2.252, 7.499, 21.349], [-2.728, 4.442, 21.349], [0.813, 6.989, 21.349], [-4.841, 11.065, 21.349], [-5.317, 8.008, 21.349], [-1.776, 10.556, 21.349], [-7.906, 11.575, 21.349], [-4.365, 14.122, 21.349], [0.813, 6.989, 23.461], [0.337, 3.932, 23.461], [-0.139, 0.875, 23.461], [-1.776, 10.556, 23.461], [-2.252, 7.499, 23.461], [-2.728, 4.442, 23.461], [-4.365, 14.122, 23.461], [-4.841, 11.065, 23.461], [-5.317, 8.008, 23.461], [-7.43, 14.632, 23.461], [-7.906, 11.575, 23.461], [-0.957, 5.715, 23.461], [-1.433, 2.658, 23.461], [2.108, 5.206, 23.461], [-3.546, 9.282, 23.461], [-4.022, 6.225, 23.461], [-0.481, 8.772, 23.461], [-6.136, 12.849, 23.461], [-6.612, 9.792, 23.461], [-3.07, 12.339, 23.461], [-9.201, 13.358, 23.461], [-5.659, 15.906, 23.461]]}, "run_times": ["search of a film's placings with PET-MAD (176 atoms): 158 s on 16 vCPUs (AMD EPYC).", "r²SCAN+rVV10 relaxation of a slab, 5 runs (88 to 176 atoms): 86 to 1,305 s each on 16 vCPUs (AMD EPYC, Intel Xeon).", "r²SCAN+rVV10 levels of a slab (176 atoms): 268 s on 16 vCPUs (Intel Xeon)."]}